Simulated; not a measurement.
{"formula": "Y3Sc", "space_group": "Pmmn", "property": "relaxed structure and formation energy", "method": {"name": "r²SCAN", "program": "dft", "known_error": "On alloys and other crystals with few anions or none in our tests, it missed measured formation enthalpies by 0.05 eV per atom and volumes by 1.5% on average. Its competing phases and elements may have used any of our builds. Put on one zero, their energies agreed within 0.13 meV per atom in nine of ten, but about one magnetic run in fifty ended in another state."}, "notes": ["A learned potential took the relaxation's first steps, and DFT finished it. No distortion of lower symmetry was looked for, except any that an order of spins or orbitals brings, so the crystal may be unstable against one.", "The hull is built from a list of measured and predicted phases of these elements, in the same method. Most of those were relaxed by a learned potential and then loosely by DFT, which in a few left the potential's cell as it was.", "In our tests the cohesive energies of 22 transition metals missed by 0.4 eV per atom on average, and a compound carries its elements' errors in proportion.", "The states at the Fermi level are averaged over about 0.1 eV.", "A label such as Y1 counts that element's sites, in the structure's order.", "The formation energy is relative to hcp Y (ferromagnetic in r²SCAN, unlike the real metal; the moments lower that metal by about 40 meV per Y atom) and hcp Sc (ferromagnetic in r²SCAN, unlike the real metal; the moments lower that metal by about 40 meV per Sc atom).", "r²SCAN can give a metal moments that are too large, or that the real one lacks, and can choose the wrong order."], "caution": "Some of these results are doubtful; see the notes after them.", "structure": {"origin_choice": 2, "cell": {"a": 5.733, "b": 7.113, "c": 6.168}, "sites": [["Y", "2a", 0.25, 0.25, 0.1558], ["Y", "4e", 0.25, 0.0015, 0.6698], ["Sc", "2b", 0.25, 0.75, 0.1713]], "relaxed_in": "r²SCAN", "before_relaxation": {"source": "a calculated one from the Alexandria database", "space_group": "Pmmn", "origin_choice": 2, "cell": {"a": 5.534, "b": 7.146, "c": 6.173}, "sites": [["Y", "2a", 0.25, 0.25, 0.158], ["Y", "4e", 0.25, 0.0015, 0.6693], ["Sc", "2b", 0.25, 0.75, 0.1698]]}}, "values": {"formation_energy_eV_per_atom": 0.024, "energy_above_hull_meV_per_atom": 24, "cohesive_energy_eV_per_atom": 4.07, "band_gap_eV": 0.0, "states_at_fermi_level_per_eV_per_atom": 0.87, "unenhanced_sommerfeld_coefficient_mJ_per_K2_per_mol_of_atoms": 2.06, "density_g_per_cm3": 4.11, "volume_Å3_per_atom": 31.44, "magnetic_order": "ferromagnetic", "kind_of_order_is_decided_in_this_method": true, "net_moment_μB_per_formula_unit": 2.75, "dimensions_of_bonding": 3, "is_polar": false, "nearest_neighbours_Å": {"Y–Y": 3.48, "Y–Sc": 3.51}, "neighbours": {"Y1": "8 Y (2 at 3.48, 4 at 3.55 and 2 at 3.63 Å) and 4 Sc (2 at 3.51 and 2 at 3.56 Å) [anticuboctahedron]", "Y2": "8 Y at 3.48 to 3.63 Å and 4 Sc (2 at 3.51, 1 at 3.56 and 1 at 3.57 Å) [anticuboctahedron]", "Sc": "12 Y (6 at 3.51, 4 at 3.56 and 2 at 3.57 Å) [anticuboctahedron]"}, "lowest_mixture_of_other_formulas": [{"formula": "Y", "share_of_atoms": 0.75}, {"formula": "Sc", "share_of_atoms": 0.25}], "energy_above_that_mixture_meV_per_atom": 24}, "notes_on_the_results": {"notes": ["Another structure of this formula, one built by analogy with a form of Ho₃Sc, in space group P6_3/mmc, lies 1 meV per atom below the crystal, which counts as a tie, and has nearly the same volume."]}, "run_times": {"relaxation_and_ground_state": ["The learned potential PET-MAD, first guess at the structure, which DFT may not use (8 atoms): 10 s on 4 vCPUs (AMD EPYC).", "r²SCAN single point, 12 runs (8 atoms): from 11 s (150 k-points, light settings) to 42 s (150 k-points, spin-polarised, light settings) on 4 vCPUs (AMD EPYC), summing to 4.8 min.", "r²SCAN single point, 19 runs (spin-polarised): from 11 s to 61 s (both of those: 16 atoms, 80 k-points, light settings) on 16 vCPUs, summing to 6.2 min.", "r²SCAN relaxation, 3 runs (spin-polarised, 5 steps): from 14 s (8 atoms, 160 k-points) to 30 s (16 atoms, 72 k-points) on 16 vCPUs (AMD EPYC), summing to 72 s.", "r²SCAN single point (8 atoms, 150 k-points, spin-polarised, light settings): 4.0 min on 4 vCPUs (AMD EPYC).", "r²SCAN single point with band energies (8 atoms, 360 k-points, bands at 180 k-points, spin-polarised): 22 s on 16 vCPUs (AMD EPYC).", "Together these used 2.7 vCPU-hours."]}}